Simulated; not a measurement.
{"formula": "CoZrF6", "space_group": "R-3m", "property": "surface energy and band edges", "of": {"face": "(1 2 -3 2)", "termination": "F (out of CoZrF4), with half a plane of F at 0.91 Å, CoZrF3 (out of CoZrF4) at 1.81 Å and 2 F at 2.71 Å beneath it as cut"}, "method": {"name": "r²SCAN+U (U = 2.3 eV on Co) on a slab", "program": "dft"}, "notes": ["The cut isn't flat, but goes round some atoms.", "The cut breaks 8.2 Co–F (2.03 Å) bonds per nm², for the two new faces together.", "In the slab, the orbitals that have a U started from the crystal's own filling. The free atoms were slightly shaken. The outer ions' other fillings weren't searched, and one may lie lower.", "The slab is bare and stoichiometric. A learned potential (PET-OMat) chose its cut and starting positions, from which r²SCAN+U relaxed it.", "The remaining notes are on the crystal's structure and ground state.", "In our tests on five chlorides and bromides, the gap in r²SCAN with a U was up to 1.5 eV too narrow. We have tested no fluoride, whose gap may be several eV too narrow.", "r²SCAN+U can choose the wrong magnetic order, or give one to a crystal that really has none.", "With a U, an order of the d orbitals can distort a crystal far more than it really does."], "caution": "Some of these results are doubtful; see the notes after them.", "values": {"surface_energy_J_per_m2": null, "ionisation_energy_eV": null, "electron_affinity_eV": null}, "structure": {"cell": {"a": 5.749, "c": 13.852}, "sites": [["Co", "3a", 0, 0, 0], ["Zr", "3b", 0, 0, 0.5], ["F", "18h", 0.165, 0.835, 0.5838]], "relaxed_in": "r²SCAN+U (U = 2.3 eV on Co)", "starting_structure": "a measured one from the Crystallography Open Database", "slab": {"atoms": 96, "thickness_A": 10.9, "surface_cell": {"a": 9.92, "b": 15.0, "gamma": 78.0}}}, "ground_state": {"method": "r²SCAN+U", "program": "dft", "energy_above_hull_meV_per_atom": 23, "magnetic_order": "antiferromagnetic"}, "notes_on_the_results": {"notes": ["The slab, or the cell that it's set against, may not have kept the crystal's state of spins and orbitals. More than 3.5 Å below the face, neighbouring atoms move 1.0 Å against each other as the slab relaxes, so it may no longer be a piece of this crystal. So its figures are unreliable, and none is given as a value.", "The remaining notes are on the crystal's structure and ground state.", "The crystal's relaxation began in space group Fm-3m with 8 atoms in the primitive cell, and didn't keep that symmetry."], "on_the_method": {"known_error": "None applies, since it gives no value."}}, "run_times": {"this_property": ["The learned potential PET-OMat, first guess at the structure, which DFT may not use (16 atoms): 13 s on 4 vCPUs (AMD EPYC).", "The learned potential PET-OMat, screening and relaxations of candidate slabs, 3 runs (at most 96 atoms): from 3.3 min (1 face) to 15 min (13 faces) on 16 vCPUs, summing to 22 min.", "r²SCAN+U relaxation in a fixed cell, 6 runs (spin-polarised): from 31 s (16 atoms, 84 k-points, 5 steps) to 67 min (96 atoms, 4 k-points, cell with vacuum, 29 steps) on 16 vCPUs (AMD EPYC), summing to 76 min.", "r²SCAN+U relaxation in a fixed cell (96 atoms, 4 k-points, spin-polarised, cell with vacuum, 10 steps): 8.8 min on 32 vCPUs (AMD EPYC).", "r²SCAN+U single point (16 atoms, 48 k-points, spin-polarised): 28 s on 4 vCPUs (AMD EPYC).", "r²SCAN+U single point, 7 runs (spin-polarised): from 14 s (16 atoms, 84 k-points) to 3.0 min (96 atoms, 6 k-points, cell with vacuum) on 16 vCPUs (AMD EPYC), summing to 9.1 min.", "r²SCAN+U single point with band energies (80 atoms, 8 k-points, bands at 22 k-points, spin-polarised, cell with vacuum): 4.7 min on 16 vCPUs (AMD EPYC).", "r²SCAN+U single point with band energies, 2 runs (16 atoms, bands at 1 k-point, spin-polarised): 17 s (24 k-points) and 17 s (30 k-points) on 4 vCPUs (AMD EPYC).", "HSE06 single point with band energies (16 atoms, 24 k-points, bands at 2 k-points, spin-polarised): 54 s on 16 vCPUs (AMD EPYC).", "HSE06 single point, unfinished (48 atoms, 6 k-points, spin-polarised, cell with vacuum): 13 h on 16 vCPUs (AMD EPYC).", "Together these used 235 vCPU-hours.", "These runs were for 3 cuts of its faces together."]}}